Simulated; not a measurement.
{"formula": "La6NiGe2S14", "space_group": "P3", "property": "band gap and magnetic moments under pressure", "method": {"name": "r²SCAN, from cells of slightly less and more volume with the shape and atoms relaxed, at 0 K", "program": "dft", "known_error": "In our tests of r²SCAN on nine mostly stiff crystals without moments, the gap's dE/d ln V was on average 1.0 eV from the measured one and its dE/dP 7 meV per GPa, though a soft crystal's error per GPa can be many times that, and those tests say nothing of a magnet's slopes."}, "notes": ["The remaining notes are on the crystal's structure and ground state.", "r²SCAN can choose the wrong magnetic order, or give one to a crystal that really has none."], "caution": "The crystal's structure or ground state is in some doubt; see the notes after the results.", "values": {"gap_slope_with_pressure_meV_per_GPa": -19.3, "gap_slope_with_log_volume_eV": 1.22, "least_direct_gap_slope_with_log_volume_eV": 1.21, "log_moment_slope_with_log_volume": -0.02, "hydrostatic_bulk_modulus_GPa": 63.2}, "structure": {"cell": {"a": 10.337, "c": 5.851}, "sites": [["La", "3d", 0.1253, 0.3553, 0], ["La", "3d", 0.3545, 0.2277, 0.5008], ["Ni", "1a", 0, 0, 0.2329], ["Ge", "1b", "1/3", "2/3", 0.5802], ["Ge", "1c", "2/3", "1/3", 0.0862], ["S", "1b", "1/3", "2/3", 0.2082], ["S", "1c", "2/3", "1/3", 0.7137], ["S", "3d", 0.0857, 0.2374, 0.4669], ["S", "3d", 0.1074, 0.5869, 0.7278], ["S", "3d", 0.2378, 0.155, 0.0029], ["S", "3d", 0.5226, 0.1071, 0.2328]], "relaxed_in": "r²SCAN", "starting_structure": "a guess, made by putting other elements into another crystal's structure, and relaxing or resizing it with learned potentials"}, "ground_state": {"method": "r²SCAN", "program": "dft", "energy_above_hull_meV_per_atom": 0, "band_gap_eV": 1.67, "magnetic_order": "ferromagnetic", "kind_of_order_is_decided_in_this_method": false}, "notes_on_the_results": {"notes": ["With 2% less and more volume (steps of 0.02 in ln V), and the shape and atoms relaxed, in the same magnetic order, the pressure changes by +1.32 and −1.21 GPa, which is a bulk modulus of 63.2 GPa. Each 1% of volume changes a by 0.31% and c by 0.37%.", "The r²SCAN gap changes by −25 meV when squeezed and by +24 meV when stretched, so dE/d ln V is 1.22 eV and dE/dP is −19.3 meV per GPa.", "The least direct gap changes by −25 meV when squeezed and by +24 meV when stretched, so its dE/d ln V is 1.21 eV and its dE/dP is −19.1 meV per GPa.", "The integral of the spin density's size, which is 0.10 μB per atom, changes by +0.05% when squeezed and by −0.05% when stretched, so d ln m/d ln V is −0.02. The net moment doesn't change.", "The remaining notes are on the crystal's structure and ground state.", "The magnetic order is undecided, since the lowest states are too close to rank with confidence.", "The gap depends on the order: in r²SCAN and on the same k-points, another state, with opposed spins and no net moment, has a gap that is 0.11 eV wider.", "Without a U, the gap in r²SCAN of a compound with moments on an open d shell can be several times too narrow."]}, "run_times": {"this_property": ["r²SCAN relaxation in a fixed cell, 7 runs (23 atoms, 112 k-points, spin-polarised): from 61 s (1 step) to 2.1 min (5 steps) on 16 vCPUs (AMD EPYC), summing to 11 min.", "r²SCAN single point with band energies, 3 runs (23 atoms, 112 k-points, bands at 28 k-points, spin-polarised): 67 to 77 s each on 16 vCPUs (AMD EPYC), summing to 3.6 min.", "Together these used 3.9 vCPU-hours."]}}